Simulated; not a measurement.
{"formula": "LiLa4NiO8", "space_group": "Cmmm", "property": "phonon spectrum", "method": {"name": "harmonic phonons by finite displacements in r²SCAN+U", "program": "The DFT code for the forces and phonopy 4.13 for the interpolation, with our own scripts for the force constants and sums", "known_error": "In our tests of r²SCAN on magnetic insulators, mostly with a U, the highest optical frequency at Γ, without any longitudinal shift, was typically 1% from the measured one and at worst 35% (17 crystals), and the entropy, which lacks the spins' part, up to 22% too low (4)."}, "notes": ["The force constants are from frozen waves at 8 distinct wavevectors, on a superlattice that is at least 10 Å across.", "Its magnetic state has less symmetry than its space group, as has any distortion that comes with it, which can split modes, and where it makes two kinds of one named point, the softer is listed.", "The LO–TO splitting is from Born charges and ε∞ found by perturbation theory with PBEsol+U, on the crystal as relaxed in PBEsol+U, with a U of 6.2 eV on Ni, so the longitudinal modes and the highest frequency are less sure than the rest.", "The optical frequencies at Γ are without the shift of the longitudinal modes.", "The sums over the modes are given whether or not the crystal survives to each temperature, and leave out anharmonicity, thermal expansion and the spins' part.", "An instability between the calculated wavevectors could be missed, as could a weak one to a uniform strain.", "The Debye temperature is that of a Debye spectrum with the same mean frequency, and can lie far from the usual one, which rests on the sound waves.", "The dispersion's lines are in the reciprocal axes of the conventional cell, and run from Γ up to the wave that doubles the primitive cell. A point with * is interpolated, which is least sure for the lowest branches, and can make a real mode imaginary. At ζ = 0 the longitudinal modes have their shift for that direction. The moments make some equivalent directions unlike. Each line is only one of those, and its indices don't say which.", "Wavevectors q are in the reciprocal axes of the conventional cell. After ≡ comes the shortest equivalent one.", "The remaining notes are on the crystal's structure and ground state.", "In our tests on oxides, the gap in r²SCAN with a U missed measured ones by 0.5 eV on average, and was about as often too wide as too narrow.", "r²SCAN+U can choose the wrong magnetic order, or give one to a crystal that really has none."], "structure": {"cell": {"a": 5.312, "b": 12.866, "c": 5.315}, "sites": [["Li", "2a", 0, 0, 0], ["La", "4i", 0, 0.3628, 0], ["La", "4j", 0, 0.1364, 0.5], ["Ni", "2c", 0.5, 0, 0.5], ["O", "4i", 0, 0.1799, 0], ["O", "4j", 0, 0.3244, 0.5], ["O", "8o", 0.2543, 0, 0.2565]], "relaxed_in": "r²SCAN+U (U = 2.4 eV on Ni)", "starting_structure": "a calculated one from the Materials Project"}, "values": {"has_imaginary_modes": false, "highest_frequency_cm-1": 731, "optical_frequencies_at_gamma_cm-1": [24, 87, 100, 102, 107, 116, 126, 151, 157, 157, 161, 180, 184, 187, 193, 227, 230, 231, 234, 239, 261, 266, 299, 307, 314, 336, 361, 399, 409, 428, 432, 519, 521, 524, 528, 543, 677, 681, 694], "highest_longitudinal_frequency_at_gamma_cm-1": 713, "frequencies_at_zone_boundary_cm-1": {"q = (1, 0, 0) ≡ (0, 1, 0)": [53, 58, 66, 78, 86, 107, 108, 126, 126, 144, 154, 158, 163, 165, 165, 176, 176, 185, 186, 187, 220, 252, 266, 270, 298, 307, 314, 335, 361, 387, 409, 428, 432, 520, 522, 525, 528, 543, 548, 677, 681, 694], "q = (1, 0, 1/2) ≡ (0, 1, 1/2)": [57, 74, 84, 99, 110, 114, 116, 127, 136, 139, 141, 153, 156, 172, 190, 194, 202, 221, 226, 234, 238, 240, 284, 296, 300, 307, 314, 388, 395, 399, 400, 411, 433, 445, 472, 492, 496, 537, 609, 634, 701, 728], "q = (1/2, 1/2, 1/2)": [70, 70, 89, 90, 93, 108, 114, 114, 144, 145, 160, 166, 195, 206, 209, 211, 214, 217, 234, 245, 248, 291, 296, 297, 322, 335, 340, 346, 354, 400, 402, 406, 451, 452, 457, 458, 542, 544, 643, 650, 674, 676], "q = (1/2, 1/2, 0)": [75, 78, 85, 86, 102, 103, 107, 117, 136, 139, 151, 159, 165, 171, 184, 194, 205, 207, 234, 240, 245, 265, 285, 286, 299, 318, 318, 353, 358, 384, 391, 398, 453, 461, 472, 499, 501, 545, 613, 635, 699, 729], "q = (0, 0, 1/2)": [80, 91, 92, 95, 100, 101, 103, 114, 120, 130, 148, 161, 164, 185, 186, 189, 208, 222, 245, 248, 255, 260, 264, 290, 306, 320, 321, 322, 322, 369, 385, 400, 468, 468, 477, 495, 507, 550, 609, 634, 702, 731]}, "dispersion_cm-1": {"(ζ, 0, 0)": {"ζ = 0": [0, 0, 0, 24, 87, 102, 107, 114, 116, 126, 157, 157, 161, 180, 183, 187, 193, 227, 230, 231, 234, 238, 261, 266, 299, 301, 307, 314, 336, 361, 399, 409, 428, 475, 519, 521, 528, 543, 543, 681, 694, 711], "ζ = 1/2*": [63, 76, 88, 88, 104, 107, 117, 119, 128, 138, 145, 161, 165, 172, 184, 197, 207, 208, 237, 238, 250, 257, 292, 297, 298, 312, 317, 322, 375, 390, 391, 405, 439, 466, 473, 499, 502, 544, 613, 635, 699, 729], "ζ = 1": [53, 58, 66, 78, 86, 107, 108, 126, 126, 144, 154, 158, 163, 165, 165, 176, 176, 185, 186, 187, 220, 252, 266, 270, 298, 307, 314, 335, 361, 387, 409, 428, 432, 520, 522, 525, 528, 543, 548, 677, 681, 694]}, "(0, ζ, 0)": {"ζ = 0": [0, 0, 0, 24, 87, 100, 102, 107, 116, 126, 151, 157, 157, 161, 180, 184, 187, 224, 227, 230, 231, 234, 239, 261, 299, 307, 314, 336, 361, 396, 409, 428, 432, 511, 521, 524, 528, 536, 543, 677, 681, 694], "ζ = 1/2*": [40, 42, 58, 78, 81, 90, 104, 107, 121, 127, 154, 158, 160, 169, 169, 177, 187, 199, 200, 210, 220, 252, 260, 280, 284, 298, 329, 329, 375, 383, 405, 428, 432, 516, 521, 525, 528, 543, 543, 677, 681, 694], "ζ = 1": [53, 58, 66, 78, 86, 107, 108, 126, 126, 144, 154, 158, 163, 165, 165, 176, 176, 185, 186, 187, 220, 252, 266, 270, 298, 307, 314, 335, 361, 387, 409, 428, 432, 520, 522, 525, 528, 543, 548, 677, 681, 694]}, "(0, 0, ζ)": {"ζ = 0": [0, 0, 0, 24, 87, 100, 102, 116, 126, 126, 151, 157, 161, 180, 184, 187, 193, 226, 230, 231, 234, 239, 261, 266, 299, 299, 308, 314, 336, 361, 399, 409, 432, 473, 519, 521, 524, 543, 546, 677, 694, 713], "ζ = 1/4*": [52, 58, 70, 84, 91, 100, 102, 115, 122, 129, 151, 158, 166, 174, 180, 200, 214, 221, 225, 241, 244, 253, 260, 268, 307, 307, 314, 315, 332, 363, 397, 418, 424, 480, 503, 506, 507, 549, 576, 662, 698, 722], "ζ = 1/2": [80, 91, 92, 95, 100, 101, 103, 114, 120, 130, 148, 161, 164, 185, 186, 189, 208, 222, 245, 248, 255, 260, 264, 290, 306, 320, 321, 322, 322, 369, 385, 400, 468, 468, 477, 495, 507, 550, 609, 634, 702, 731]}}, "density_of_states": {"bin_width_cm-1": 40, "percent_of_modes": [0, 6, 12, 9, 11, 9, 7, 9, 4, 5, 5, 5, 4, 4, 1, 1, 3, 4, 1]}, "mean_frequency_cm-1": 296, "mean_frequency_by_element_cm-1": {"Li": 423, "La": 135, "Ni": 321, "O": 358}, "debye_temperature_of_the_mean_frequency_K": 568, "widest_gap_cm-1": 0, "zero_point_energy_meV_per_atom": 55.1, "vibrational_free_energy_meV_per_atom": {"50 K": 55, "100 K": 53, "200 K": 41, "298 K": 21, "600 K": -80, "1000 K": -270}, "vibrational_entropy_J_per_K_mol_atoms": {"50 K": 1.8, "100 K": 6.5, "200 K": 16.0, "298 K": 23.5, "600 K": 39.2, "1000 K": 51.5}, "isochoric_heat_capacity_J_per_K_mol_atoms": {"50 K": 4.0, "100 K": 10.0, "200 K": 17.2, "298 K": 20.5, "600 K": 23.6, "1000 K": 24.4}, "isochoric_specific_heat_at_298_K_J_per_g_K": 0.383, "mean_on_site_force_constant_N_per_m": {"Li": 84, "La": 186, "Ni": 481, "O": 146}, "rms_displacement_along_one_axis_at_298_K_Å": {"Li": 0.141, "La": 0.071, "Ni": 0.063, "O": 0.095}, "rms_displacement_along_one_axis_at_0_K_Å": {"Li": 0.088, "La": 0.033, "Ni": 0.036, "O": 0.062}, "rms_displacement_by_axis_at_298_K_Å": {"Li": {"a": 0.083, "b": 0.214, "c": 0.083}, "La": {"a": 0.075, "b": 0.06, "c": 0.077}, "Ni": {"a": 0.05, "b": 0.081, "c": 0.051}, "O": {"a": 0.096, "b": 0.088, "c": 0.1}}}, "ground_state": {"method": "r²SCAN+U", "program": "dft", "energy_above_hull_meV_per_atom": 0, "magnetic_order": "antiferromagnetic"}, "notes_on_the_results": {"notes": ["The zone's boundary is listed only where a wave doubles the cell. The softest mode there has 59% of its kinetic energy on O and 41% on La, and moves the atoms mostly along a. O moves furthest.", "The spectrum has no gap wider than 6 cm⁻¹.", "The forces are those of its calculated antiferromagnetic order at 0 K."]}, "run_times": {"this_property": ["r²SCAN+U single point, 119 runs (spin-polarised): from 22 s (28 atoms, 96 k-points) to 3.0 min (56 atoms, 48 k-points) on 16 vCPUs, summing to 2.5 h.", "PBEsol+U single point, 2 runs (28 atoms, 36 k-points, spin-polarised): 22 to 31 s each on 4 vCPUs.", "PBEsol+U single point (28 atoms, 120 k-points, spin-polarised): 22 s on 16 vCPUs (AMD EPYC).", "PBEsol+U search for the lowest filling of the orbitals (28 atoms, 12 k-points, spin-polarised, light settings): 46 s on 4 vCPUs (AMD EPYC).", "PBEsol+U relaxation (28 atoms, 36 k-points, spin-polarised, 6 steps): 19 s on 16 vCPUs (AMD EPYC).", "PBEsol+U single point with band energies, 2 runs (28 atoms, 120 k-points, spin-polarised): 22 s (bands at 20 k-points) and 34 s (bands at 48 k-points) on 16 vCPUs (AMD EPYC).", "PBEsol+U DFPT permittivity and Born charges with their ground state (28 atoms, 45 k-points, further k-points of its own for the field's response, spin-polarised): 73 s on 16 vCPUs (AMD EPYC).", "phonopy, phonon spectrum and thermal properties from given force constants (14 atoms): 5 s on 4 vCPUs (AMD EPYC).", "phonopy, phonon density of states from given force constants (14 atoms): 3 s on 4 vCPUs (AMD EPYC).", "phonopy, phonon dispersion from given force constants (14 atoms): 2 s on 4 vCPUs (AMD EPYC).", "Together these used 42 vCPU-hours."]}}